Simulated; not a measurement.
{"formula": "Ba3V2Se3S4", "space_group": "P6_3", "property": "electric field gradients and quadrupole couplings", "method": {"name": "r²SCAN+rVV10", "program": "dft", "known_error": "In our tests on 74 crystals, none a known magnet or with a U, 83 quadrupole couplings lay typically 10% from the measured ones, but small ones can be far off, and in four salts with nearly degenerate d orbitals Fe's Mössbauer splittings were mostly 1.6 to 3 times too large."}, "notes": ["The gradients are for atoms at rest. Vzz is the tensor's principal value of largest size. A coupling is the size of eQVzz/h, for the isotope's tabulated quadrupole moment Q (Stone, IAEA, INDC(NDS)-0833, 2021). A site's number counts its element's sites in the structure's order.", "The remaining notes are on the crystal's structure and ground state.", "r²SCAN+rVV10 can choose the wrong magnetic order, or give one to a crystal that really has none."], "caution": "The crystal's structure or ground state is in some doubt; see the notes after the results.", "structure": {"cell": {"a": 11.228, "c": 5.971}, "sites": [["Ba", "6c", 0.1482, 0.3643, 0], ["V", "2a", 0, 0, 0.2316], ["V", "2b", "1/3", "2/3", 0.5388], ["Se", "6c", 0.112, 0.577, 0.6578], ["S", "2b", "1/3", "2/3", 0.1836], ["S", "6c", 0.0808, 0.2015, 0.481]], "relaxed_in": "r²SCAN+rVV10", "starting_structure": "a guess, made by putting other elements into another crystal's structure, and relaxing or resizing it with learned potentials"}, "values": {"sites": {"Ba": {"Vzz_1e21_V_per_m2": -10.9, "asymmetry": 0.42, "isotope": "137Ba", "quadrupole_coupling_size_MHz": 62.3, "highest_NQR_line_MHz": 32.1}, "V1": {"Vzz_1e21_V_per_m2": -4.15, "asymmetry": 0.37, "Vzz_axis": "at right angles to c", "isotope": "51V", "quadrupole_coupling_size_MHz": 5.22, "highest_NQR_line_MHz": 1.1}, "V2": {"Vzz_1e21_V_per_m2": -0.61, "asymmetry": 0.15, "Vzz_axis": "along c (towards a neighbouring S)", "isotope": "51V", "quadrupole_coupling_size_MHz": 0.77, "highest_NQR_line_MHz": 0.165}, "Se": {"Vzz_1e21_V_per_m2": 3.63, "asymmetry": 0.56}, "S1": {"Vzz_1e21_V_per_m2": 0.57, "asymmetry": 0.07, "isotope": "33S", "quadrupole_coupling_size_MHz": 0.961, "highest_NQR_line_MHz": 0.481}, "S2": {"Vzz_1e21_V_per_m2": -6.09, "asymmetry": 0.32, "isotope": "33S", "quadrupole_coupling_size_MHz": 10.2, "highest_NQR_line_MHz": 5.19}}}, "ground_state": {"method": "r²SCAN+rVV10", "program": "dft", "energy_above_hull_meV_per_atom": 0, "magnetic_order": "ferromagnetic", "kind_of_order_is_decided_in_this_method": false}, "notes_on_the_results": {"notes": ["By Löwdin's projections, V1's d orbitals hold 3.63 electrons, and dxy + dx²−y² − (dxz + dyz)/2 − dz² is −0.30, with z along the axis of Vzz; V2's d orbitals hold 3.72 electrons, and dxy + dx²−y² − (dxz + dyz)/2 − dz² is +0.02, with z along the axis of Vzz. These counts move charge from anions to cations, so they compare only between sites with like neighbours, and to about 0.03 electron. A positive imbalance makes Vzz more positive, but uneven p orbitals, which aren't counted, often outweigh it.", "The gradients are those of the magnetic state, whose order, uneven filling of the orbitals or slight distortion can give a site a gradient or an asymmetry that the structure's symmetry forbids. Where it makes a site's atoms differ, the largest is given. Vzz runs from −10.9 to −10.3 at Ba and from −6.09 to −3.73 at S2. An NQR line leaves out the hyperfine field of that order, which would split it.", "The remaining notes are on the crystal's structure and ground state.", "The magnetic order is undecided, since the lowest states are too close to rank with confidence.", "A distortion to a lower symmetry shifts atoms by up to 0.02 Å, which is averaged out in the structure that is given.", "Calculated moments can open a gap as narrow as this crystal's in one that is really a metal, as r²SCAN's do in TaSe₂, though a real gap may also be wider."]}, "run_times": {"this_property": ["r²SCAN+rVV10 single point with electric field gradients (24 atoms, 64 k-points, spin-polarised): 2.5 min on 16 vCPUs (AMD EPYC).", "r²SCAN+rVV10 single point (24 atoms, 64 k-points, spin-polarised): 2.7 min on 16 vCPUs (AMD EPYC).", "Together these used 82 vCPU-minutes."]}}